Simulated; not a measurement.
{"formula": "Bi2Sb3", "space_group": "Cm", "property": "band gap", "method": {"name": "HSE06, without phonons or spin–orbit coupling, but for the values that name the coupling", "program": "dft", "known_error": "In our tests HSE06 closed several narrow gaps, of up to 0.3 eV, and an optical one of 0.75 eV. A zero can also be false where the real crystal has a lower symmetry."}, "caution": "The crystal's structure or ground state is in some doubt; see the notes after the results.", "values": {"band_gap_eV": 0.0, "band_gap_with_spin_orbit_eV": 0.0}, "structure": {"cell": {"a": 7.637, "b": 22.05, "c": 4.645, "beta": 123.2}, "sites": [["Bi", "4b", 0, 0.0998, 0], ["Bi", "4b", 0.001, 0.3013, -0.0004], ["Sb", "2a", 0.5058, 0, 0.0121], ["Sb", "2a", 0.9611, 0, 0.4013], ["Sb", "4b", 0.4698, 0.0972, 0.4015], ["Sb", "4b", 0.4694, 0.2992, 0.4031]], "relaxed_in": "r²SCAN+rVV10", "starting_structure": "a guess, made by putting other elements into another crystal's structure, and relaxing or resizing it with learned potentials"}, "ground_state": {"method": "r²SCAN+rVV10", "program": "dft", "energy_above_hull_meV_per_atom": 6, "band_gap_eV": 0.0, "band_gap_with_spin_orbit_eV": 0.0, "magnetic_order": "none"}, "notes_on_the_results": {"notes": ["The valence and conduction bands overlap, by at least 0.07 eV.", "When HSE06 is made self-consistent with spin–orbit coupling, any gap is still under 0.05 eV.", "The remaining notes are on the crystal's structure and ground state.", "The ground state's bands, in r²SCAN+rVV10, touch or overlap only slightly, and that functional can close a real gap."]}, "run_times": {"this_property": ["HSE06 single point with band energies (10 atoms, 48 k-points, bands at 7 k-points): 37 s on 16 vCPUs (AMD EPYC).", "HSE06+SOC single point with band energies (10 atoms, 48 k-points, bands at 2 k-points): 4.2 min on 32 vCPUs (AMD EPYC).", "Together these used 2.4 vCPU-hours."]}}